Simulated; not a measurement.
{"formula": "La4AuIn3", "space_group": "P4/mmm", "property": "Mössbauer parameters", "of": {"nucleus": "197Au"}, "method": {"name": "r²SCAN", "program": "dft", "known_error": "Those of linear gold(I) were 11 to 38% too small, and those of square-planar gold(III) up to 1.9 mm/s off, most of all where the measured one is near zero. These runs use the DFT code's usual PAW data, as the ground state did."}, "notes": ["The hyperfine field rests on the calculated magnetic order, leaves out its orbital and dipolar parts, which can be as large, and isn't given as a value. It has hardly been tested at this nucleus, and may be several times off.", "Spin–orbit coupling is left out, which can move the gradients at and beside Au and In. In our tests it moved some heavy elements' by next to nothing, and Bi's in Bi₂Se₃ by over half.", "The gradients are those of the magnetic state, whose order, uneven filling of the orbitals or slight distortion can give a site a gradient or an asymmetry that the structure's symmetry forbids.", "The line was fitted to shifts from −1.47 to +2.45 mm/s, so one outside that range may be further off."], "caution": "The crystal's structure or ground state is in some doubt; see the notes after the results.", "structure": {"cell": {"a": 3.749, "c": 17}, "sites": [["La", "2g", 0, 0, 0.1111], ["La", "2g", 0, 0, 0.3702], ["Au", "1c", 0.5, 0.5, 0], ["In", "1d", 0.5, 0.5, 0.5], ["In", "2h", 0.5, 0.5, 0.2403]], "relaxed_in": "r²SCAN", "starting_structure": "a calculated one from the Alexandria database"}, "values": {"sites": {"Au": {"isomer_shift_mm_per_s": null, "quadrupole_splitting_mm_per_s": 0.54, "Vzz_1e21_V_per_m2": 5.09, "asymmetry": 0, "Vzz_axis": "along c", "contact_hyperfine_field_T": null}}}, "ground_state": {"method": "r²SCAN", "program": "dft", "energy_above_hull_meV_per_atom": 37, "magnetic_order": "ferromagnetic", "kind_of_order_is_decided_in_this_method": false}, "notes_on_the_results": {"notes": ["The parameters are for atoms at rest. Velocities are for the γ ray of 77.3 keV. The splitting has the sign of eQVzz, for the ground level's tabulated quadrupole moment Q of +547 mb (Stone, IAEA, INDC(NDS)-0833, 2021).", "At Au the isomer shift comes out as +6.81 mm/s.", "At Au, a coarser mesh of k-points changes the quadrupole splitting by 0.06 mm/s.", "At Au the calculation gives a contact hyperfine field of −1.2 T, counted as positive along the crystal's net spin moment.", "By Löwdin's projections in the DFT code, Au's d orbitals hold 9.59 electrons, and dxy + dx²−y² − (dxz + dyz)/2 − dz² is −0.01, with z along the axis of Vzz. These counts move charge from anions to cations, so they compare only between sites with like neighbours, and to about 0.03 electron. A positive imbalance makes Vzz more positive, but uneven p orbitals, which aren't counted, often outweigh it.", "The isomer shift is against a source in Pt, from the density at the nucleus by a straight line that is fitted to the measured shifts of 12 sites. It misses those by nearly a fifth of their range, so the shift isn't given as a value.", "The remaining notes are on the crystal's structure and ground state.", "The magnetic order is undecided, since the lowest states are too close to rank with confidence. DFT often gives a metal weak moments that the real one lacks, so this one's may not be real.", "We don't give the band gap with spin–orbit coupling, which is in doubt."]}, "run_times": {"this_property": ["r²SCAN single point with electric field gradients (8 atoms, 1,734 k-points, spin-polarised): 3.0 min on 16 vCPUs (Intel Xeon).", "r²SCAN single point with electric field gradients on a coarser k-mesh as a check (8 atoms, 864 k-points, spin-polarised): 7.3 min on 4 vCPUs (Intel Xeon).", "r²SCAN single point (8 atoms, 507 k-points, spin-polarised): 39 s on 16 vCPUs (AMD EPYC).", "Together these used 89 vCPU-minutes."]}}